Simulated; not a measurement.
{"formula": "Hf3Bi2Te2", "space_group": "C2/m", "property": "plasma frequency and Fermi velocity", "method": {"name": "r²SCAN+rVV10", "program": "The DFT code and BoltzTraP2 26.3.1", "known_error": "In our tests on 28 metals, its plasma frequencies missed the measured ones by 13% in the median and were mostly too high, most of all in the magnets Fe and FeSn, at 1.7 and 2.6 times the measured."}, "notes": ["BoltzTraP2 interpolated the bands from 826 irreducible k-points. The sums over the Fermi surface are at 300 K, without spin–orbit coupling. The plasma frequency is Drude's, unscreened. All electrons are taken to have one mean free path λ, which isn't calculated. Correlations that make electrons heavier are left out."], "values": {"plasma_frequency_eV": 3.44, "rms_fermi_velocity_1e5_m_per_s": 4.5, "resistivity_times_mean_free_path_1e-16_ohm_m2": 19.8, "lowest_plasma_frequency_eV": 1.24, "highest_plasma_frequency_eV": 4.39, "resistivity_times_mean_free_path_along_best_axis_1e-16_ohm_m2": 12.8, "resistivity_times_mean_free_path_along_worst_axis_1e-16_ohm_m2": 136}, "structure": {"cell": {"a": 13.956, "b": 3.972, "c": 7.07, "beta": 104.93}, "sites": [["Hf", "2a", 0, 0, 0], ["Hf", "4i", 0.2534, 0, 0.8074], ["Bi", "4i", 0.4055, 0, 0.203], ["Te", "4i", 0.1455, 0, 0.3675]], "relaxed_in": "r²SCAN+rVV10", "starting_structure": "a calculated one from the Alexandria database"}, "ground_state": {"method": "r²SCAN+rVV10", "program": "dft", "energy_above_hull_meV_per_atom": 71, "magnetic_order": "none"}, "notes_on_the_results": {"notes": ["The plasma frequency is 4.39 eV along b, 3.85 along a and 1.24 normal to the ab plane, with a root mean square of 3.44. On their own k-mesh, these sums have 0.61 states per eV and atom at the Fermi level.", "The resistivity times λ is 12.8 × 10⁻¹⁶ Ω m² along b, 15.1 along a and 136 normal to the ab plane, with a harmonic mean of 19.8."]}, "run_times": {"this_property": ["r²SCAN+rVV10 single point with band energies, 5 runs (7 atoms, 240 k-points): from 13 s (bands at 338 k-points) to 23 s (bands at 826 k-points) on 16 vCPUs (AMD EPYC), summing to 92 s.", "BoltzTraP2, band interpolation and Boltzmann transport, 3 runs (7 atoms, 6 bands): from 3 s (121 irreducible k-points) to 4 s (826 irreducible k-points) on 4 vCPUs (Intel Xeon), summing to 10 s.", "Together these used 25 vCPU-minutes."]}}